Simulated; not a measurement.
{"series": "A free film of Hf0.5Zr0.5O2 with faces that come from the fluorite cube's {110}, 8 layers of cations thick, at its crystal's own lattice, with 2 × (H2O taken up) on each face of the cell", "what_changes": "the phase and its face", "about": "These values are gathered from the members' own records, and the series may have further members that aren't given here. A pair of members is compared in the methods that have both. The methods disagree on it if two put it in opposite orders, each by more than any stated margin, and it's otherwise too close to tell if one is within that margin. Signs are counted likewise. A percentage is null where the mean size is within the margin. Agreement between methods doesn't show that they're right.", "quantities": [{"quantity": "the mean surface energy of its two faces, against free H2O at 0 K, in J/m²", "methods_and_checks": ["Single points, in VASP unless another code is named, on r²SCAN+rVV10 structures that the learned potential PET-MAD searched, at 0 K with static nuclei. One-shot HSE06 is HSE06's energy and levels on r²SCAN+rVV10's orbitals, without self-consistency. r²SCAN+rVV10's adsorption energies of water, with no vibrations, against 10 heats measured on oxides' powders: 39% off on average (our mark is 25%), and 10 are too large in size; the changes between them are 59% off (mark 50%), and 26 of 33 go the right way. This missed our marks. r²SCAN+rVV10's adsorption energies of water and ammonia, with no vibrations, against 6 from thermal desorption off single faces of TiO2 and MgO: 24% off on average (our mark is 25%), and 5 are too large in size; the changes between them are 40% off (mark 50%), and 6 of 6 go the right way. This met our marks. r²SCAN+rVV10's surface energies with water, against 7 measured on powders: 62% off on average (our mark is 25%), and 0 are too large in size; the changes between them are 92% off (mark 50%), and 13 of 17 go the right way. This missed our marks. A search with twice the effort, from another seed, found a lower form, by over 0.02 J/m², in 3 of 34 films with an ending or moved ions that keep their phase. The largest gain was 0.09 J/m², or 8% of their mean surface energy. The records give the forms so found, but a film with no such start may have missed as much."], "members": [{"member": "monoclinic (P2₁/c), (-101)", "r²SCAN+rVV10": 0.229, "r²SCAN": 0.116, "PBEsol": 0.068, "LDA": -0.038, "one-shot HSE06": 0.126}, {"member": "monoclinic (P2₁/c), (011)", "r²SCAN+rVV10": 0.269, "r²SCAN": 0.15, "PBEsol": 0.156, "LDA": 0.077, "one-shot HSE06": 0.148}, {"member": "monoclinic (P2₁/c), (101)", "note": "The bare film that its change counts from lies on another cut of the crystal, so that change includes rearranging the film from one cut to the other.", "r²SCAN+rVV10": 0.445, "r²SCAN": 0.311, "PBEsol": 0.285, "LDA": 0.23, "one-shot HSE06": 0.302}, {"member": "monoclinic (P2₁/c), (110)", "r²SCAN+rVV10": 0.297, "r²SCAN": 0.178, "PBEsol": 0.119, "LDA": 0.036, "one-shot HSE06": 0.176}, {"member": "non-polar orthorhombic (Pbcn), (011)", "note": "A film that we count as having left this phase is 0.22 J/m² lower in r²SCAN+rVV10. Any faces with which it leaves its phase are passed over, so its faces needn't be those that it has at other thicknesses.", "r²SCAN+rVV10": 0.439, "r²SCAN": 0.347, "PBEsol": 0.305, "LDA": 0.208, "one-shot HSE06": 0.372}, {"member": "non-polar orthorhombic (Pbcn), (101)", "note": "A film that we count as having left this phase is 0.03 J/m² lower in r²SCAN+rVV10. The bare film that its change counts from is only metastable, 0.20 J/m² over one that has left the phase, in r²SCAN+rVV10.", "r²SCAN+rVV10": 0.383, "r²SCAN": 0.279, "PBEsol": 0.24, "LDA": 0.168, "one-shot HSE06": 0.308}, {"member": "polar orthorhombic (Pca2₁), (011)", "note": "A film that we count as having left this phase is 0.04 J/m² lower in r²SCAN+rVV10. Its faces have over 11 μC/cm² of uncancelled charge. The bare film that its change counts from is only metastable, 0.35 J/m² over one that has left the phase, in r²SCAN+rVV10."}, {"member": "polar orthorhombic (Pca2₁), (101)", "note": "A film that we count as having left this phase is 0.34 J/m² lower in r²SCAN+rVV10. Its faces have over 11 μC/cm² of uncancelled charge. Any faces with which it leaves its phase are passed over, so its faces needn't be those that it has at other thicknesses. The bare film that its change counts from is only metastable, 0.21 J/m² over one that has left the phase, in r²SCAN+rVV10."}, {"member": "polar orthorhombic (Pca2₁), (110)", "r²SCAN+rVV10": 0.211, "r²SCAN": 0.082, "PBEsol": 0.074, "LDA": -0.02, "one-shot HSE06": 0.077}, {"member": "tetragonal (P4₂/nmc), (100)", "note": "The bare film that its change counts from is only metastable, 0.30 J/m² over one that has left the phase, in r²SCAN+rVV10.", "r²SCAN+rVV10": 0.27, "r²SCAN": 0.131, "PBEsol": 0.086, "LDA": 0.018, "one-shot HSE06": 0.13}, {"member": "tetragonal (P4₂/nmc), (112)", "note": "A film that we count as having left this phase is 0.29 J/m² lower in r²SCAN+rVV10. Any faces with which it leaves its phase are passed over, so its faces needn't be those that it has at other thicknesses.", "r²SCAN+rVV10": 0.305, "r²SCAN": 0.16, "PBEsol": 0.154, "LDA": 0.116, "one-shot HSE06": 0.161}], "agreement": {"margin": 0.02, "all methods": {"on_each_member's_sign": {"agree": 6, "disagree": 1, "too_close_to_tell": 2}, "on_each_pair's_order": {"agree": 26, "disagree": 2, "too_close_to_tell": 8}}, "r²SCAN against r²SCAN+rVV10": {"on_each_member's_sign": {"agree": 9, "disagree": 0}, "on_each_pair's_order": {"agree": 30, "disagree": 0, "too_close_to_tell": 6}, "mean_difference": -0.122, "mean_absolute_difference_as_percent_of_the_mean_size": 38.4, "mean_absolute_difference_in_changes_between_members_as_percent_of_their_mean_size": 20.2}, "PBEsol against r²SCAN+rVV10": {"on_each_member's_sign": {"agree": 9, "disagree": 0}, "on_each_pair's_order": {"agree": 28, "disagree": 1, "too_close_to_tell": 7}, "mean_difference": -0.151, "mean_absolute_difference_as_percent_of_the_mean_size": 47.8, "mean_absolute_difference_in_changes_between_members_as_percent_of_their_mean_size": 26.3}, "LDA against r²SCAN+rVV10": {"on_each_member's_sign": {"agree": 6, "disagree": 1, "too_close_to_tell": 2}, "on_each_pair's_order": {"agree": 30, "disagree": 1, "too_close_to_tell": 5}, "mean_difference": -0.228, "mean_absolute_difference_as_percent_of_the_mean_size": 72.1, "mean_absolute_difference_in_changes_between_members_as_percent_of_their_mean_size": 33.3}, "one-shot HSE06 against r²SCAN+rVV10": {"on_each_member's_sign": {"agree": 9, "disagree": 0}, "on_each_pair's_order": {"agree": 29, "disagree": 0, "too_close_to_tell": 7}, "mean_difference": -0.116, "mean_absolute_difference_as_percent_of_the_mean_size": 36.8, "mean_absolute_difference_in_changes_between_members_as_percent_of_their_mean_size": 32.8}}}, {"quantity": "the film's energy over the compound's usual crystal, against free H2O at 0 K, in meV per cation", "methods_and_checks": ["Single points, in VASP unless another code is named, on r²SCAN+rVV10 structures that the learned potential PET-MAD searched, at 0 K with static nuclei. One-shot HSE06 is HSE06's energy and levels on r²SCAN+rVV10's orbitals, without self-consistency. r²SCAN+rVV10's adsorption energies of water, with no vibrations, against 10 heats measured on oxides' powders: 39% off on average (our mark is 25%), and 10 are too large in size; the changes between them are 59% off (mark 50%), and 26 of 33 go the right way. This missed our marks. r²SCAN+rVV10's adsorption energies of water and ammonia, with no vibrations, against 6 from thermal desorption off single faces of TiO2 and MgO: 24% off on average (our mark is 25%), and 5 are too large in size; the changes between them are 40% off (mark 50%), and 6 of 6 go the right way. This met our marks. r²SCAN+rVV10's surface energies with water, against 7 measured on powders: 62% off on average (our mark is 25%), and 0 are too large in size; the changes between them are 92% off (mark 50%), and 13 of 17 go the right way. This missed our marks. A search with twice the effort, from another seed, found a lower form, by over 0.02 J/m², in 3 of 34 films with an ending or moved ions that keep their phase. The largest gain was 0.09 J/m², or 8% of their mean surface energy. The records give the forms so found, but a film with no such start may have missed as much."], "members": [{"member": "monoclinic (P2₁/c), (-101)", "r²SCAN+rVV10": 62.5, "r²SCAN": 31.6, "PBEsol": 18.7, "LDA": -10.3, "one-shot HSE06": 34.4}, {"member": "monoclinic (P2₁/c), (011)", "r²SCAN+rVV10": 79.0, "r²SCAN": 43.9, "PBEsol": 45.7, "LDA": 22.5, "one-shot HSE06": 43.3}, {"member": "monoclinic (P2₁/c), (101)", "note": "The bare film that its change counts from lies on another cut of the crystal, so that change includes rearranging the film from one cut to the other.", "r²SCAN+rVV10": 142.9, "r²SCAN": 100.0, "PBEsol": 91.5, "LDA": 73.8, "one-shot HSE06": 96.9}, {"member": "monoclinic (P2₁/c), (110)", "r²SCAN+rVV10": 88.9, "r²SCAN": 53.4, "PBEsol": 35.6, "LDA": 11.1, "one-shot HSE06": 52.6}, {"member": "non-polar orthorhombic (Pbcn), (011)", "note": "A film that we count as having left this phase is 0.22 J/m² lower in r²SCAN+rVV10. Any faces with which it leaves its phase are passed over, so its faces needn't be those that it has at other thicknesses.", "r²SCAN+rVV10": 262.8, "r²SCAN": 210.8, "PBEsol": 237.0, "LDA": 256.3, "one-shot HSE06": 193.1}, {"member": "non-polar orthorhombic (Pbcn), (101)", "note": "A film that we count as having left this phase is 0.03 J/m² lower in r²SCAN+rVV10. The bare film that its change counts from is only metastable, 0.20 J/m² over one that has left the phase, in r²SCAN+rVV10.", "r²SCAN+rVV10": 254.3, "r²SCAN": 196.5, "PBEsol": 222.7, "LDA": 248.0, "one-shot HSE06": 180.4}, {"member": "polar orthorhombic (Pca2₁), (011)", "note": "A film that we count as having left this phase is 0.04 J/m² lower in r²SCAN+rVV10. Its faces have over 11 μC/cm² of uncancelled charge. The bare film that its change counts from is only metastable, 0.35 J/m² over one that has left the phase, in r²SCAN+rVV10.", "r²SCAN+rVV10": 190.0, "r²SCAN": 163.5, "PBEsol": 143.3, "LDA": 111.5, "one-shot HSE06": 168.9}, {"member": "polar orthorhombic (Pca2₁), (101)", "note": "A film that we count as having left this phase is 0.34 J/m² lower in r²SCAN+rVV10. Its faces have over 11 μC/cm² of uncancelled charge. Any faces with which it leaves its phase are passed over, so its faces needn't be those that it has at other thicknesses. The bare film that its change counts from is only metastable, 0.21 J/m² over one that has left the phase, in r²SCAN+rVV10.", "r²SCAN+rVV10": 196.8, "r²SCAN": 170.6, "PBEsol": 151.0, "LDA": 117.3, "one-shot HSE06": 174.6}, {"member": "polar orthorhombic (Pca2₁), (110)", "r²SCAN+rVV10": 99.9, "r²SCAN": 78.8, "PBEsol": 77.2, "LDA": 38.2, "one-shot HSE06": 88.9}, {"member": "tetragonal (P4₂/nmc), (100)", "note": "The bare film that its change counts from is only metastable, 0.30 J/m² over one that has left the phase, in r²SCAN+rVV10.", "r²SCAN+rVV10": 172.6, "r²SCAN": 151.7, "PBEsol": 131.4, "LDA": 89.7, "one-shot HSE06": 163.1}, {"member": "tetragonal (P4₂/nmc), (112)", "note": "A film that we count as having left this phase is 0.29 J/m² lower in r²SCAN+rVV10. Any faces with which it leaves its phase are passed over, so its faces needn't be those that it has at other thicknesses.", "r²SCAN+rVV10": 182.0, "r²SCAN": 159.9, "PBEsol": 150.7, "LDA": 118.0, "one-shot HSE06": 171.9}], "agreement": {"margin": 3.0, "all methods": {"on_each_member's_sign": {"agree": 10, "disagree": 1}, "on_each_pair's_order": {"agree": 52, "disagree": 2, "too_close_to_tell": 1}}, "r²SCAN against r²SCAN+rVV10": {"on_each_member's_sign": {"agree": 11, "disagree": 0}, "on_each_pair's_order": {"agree": 55, "disagree": 0}, "mean_difference": -33.7, "mean_absolute_difference_as_percent_of_the_mean_size": 21.4, "mean_absolute_difference_in_changes_between_members_as_percent_of_their_mean_size": 17.7}, "PBEsol against r²SCAN+rVV10": {"on_each_member's_sign": {"agree": 11, "disagree": 0}, "on_each_pair's_order": {"agree": 52, "disagree": 2, "too_close_to_tell": 1}, "mean_difference": -38.8, "mean_absolute_difference_as_percent_of_the_mean_size": 24.7, "mean_absolute_difference_in_changes_between_members_as_percent_of_their_mean_size": 15.2}, "LDA against r²SCAN+rVV10": {"on_each_member's_sign": {"agree": 10, "disagree": 1}, "on_each_pair's_order": {"agree": 52, "disagree": 2, "too_close_to_tell": 1}, "mean_difference": -59.6, "mean_absolute_difference_as_percent_of_the_mean_size": 37.9, "mean_absolute_difference_in_changes_between_members_as_percent_of_their_mean_size": 34.8}, "one-shot HSE06 against r²SCAN+rVV10": {"on_each_member's_sign": {"agree": 11, "disagree": 0}, "on_each_pair's_order": {"agree": 53, "disagree": 0, "too_close_to_tell": 2}, "mean_difference": -33.1, "mean_absolute_difference_as_percent_of_the_mean_size": 21.0, "mean_absolute_difference_in_changes_between_members_as_percent_of_their_mean_size": 31.6}}}, {"quantity": "the film's gap, in eV", "methods_and_checks": ["Single points, in VASP unless another code is named, on r²SCAN+rVV10 structures that the learned potential PET-MAD searched, at 0 K with static nuclei. One-shot HSE06 is HSE06's energy and levels on r²SCAN+rVV10's orbitals, without self-consistency. The crystals' ionisation energies in HSE06, one-shot or self-consistent, against 9 from photoemission on oxides and GaN: 7% off on average (our mark is 10%), and 3 are too large in size; the changes between them are 71% off (mark 50%), and 24 of 27 go the right way. This missed our marks. A search with twice the effort, from another seed, found a lower form, by over 0.02 J/m², in 3 of 34 films with an ending or moved ions that keep their phase. The largest gain was 0.09 J/m², or 8% of their mean surface energy. The records give the forms so found, but a film with no such start may have missed as much. With hydrogen on the faces, the levels depend on which of several nearly tied arrangements is lowest. In 33 of our first 94 watered films with several forms, those within 0.1 eV of each other differed by over 0.5 eV in the vacuum's step, and by up to 1.9 eV, or 30% of an ionisation energy. One-shot gaps are wider than self-consistent ones by 10% in TiO2, 32% in CeO2, and within 5% of them in our other compounds that had both."], "members": [{"member": "monoclinic (P2₁/c), (-101)", "r²SCAN+rVV10": 4.37, "one-shot HSE06": 5.56}, {"member": "monoclinic (P2₁/c), (011)", "r²SCAN+rVV10": 4.39, "one-shot HSE06": 5.58}, {"member": "monoclinic (P2₁/c), (101)", "note": "The bare film that its change counts from lies on another cut of the crystal, so that change includes rearranging the film from one cut to the other.", "r²SCAN+rVV10": 4.56, "one-shot HSE06": 5.78}, {"member": "monoclinic (P2₁/c), (110)", "r²SCAN+rVV10": 4.39, "one-shot HSE06": 5.61}, {"member": "non-polar orthorhombic (Pbcn), (011)", "note": "A film that we count as having left this phase is 0.22 J/m² lower in r²SCAN+rVV10. Any faces with which it leaves its phase are passed over, so its faces needn't be those that it has at other thicknesses.", "r²SCAN+rVV10": 5.19, "one-shot HSE06": 6.43}, {"member": "non-polar orthorhombic (Pbcn), (101)", "note": "A film that we count as having left this phase is 0.03 J/m² lower in r²SCAN+rVV10. The bare film that its change counts from is only metastable, 0.20 J/m² over one that has left the phase, in r²SCAN+rVV10.", "r²SCAN+rVV10": 5.06, "one-shot HSE06": 6.33}, {"member": "polar orthorhombic (Pca2₁), (011)", "note": "A film that we count as having left this phase is 0.04 J/m² lower in r²SCAN+rVV10. Its faces have over 11 μC/cm² of uncancelled charge. The bare film that its change counts from is only metastable, 0.35 J/m² over one that has left the phase, in r²SCAN+rVV10.", "r²SCAN+rVV10": 3.24, "one-shot HSE06": 4.24}, {"member": "polar orthorhombic (Pca2₁), (101)", "note": "A film that we count as having left this phase is 0.34 J/m² lower in r²SCAN+rVV10. Its faces have over 11 μC/cm² of uncancelled charge. Any faces with which it leaves its phase are passed over, so its faces needn't be those that it has at other thicknesses. The bare film that its change counts from is only metastable, 0.21 J/m² over one that has left the phase, in r²SCAN+rVV10.", "r²SCAN+rVV10": 3.3, "one-shot HSE06": 4.46}, {"member": "polar orthorhombic (Pca2₁), (110)", "r²SCAN+rVV10": 4.71, "one-shot HSE06": 5.95}, {"member": "tetragonal (P4₂/nmc), (100)", "note": "The bare film that its change counts from is only metastable, 0.30 J/m² over one that has left the phase, in r²SCAN+rVV10.", "r²SCAN+rVV10": 4.65, "one-shot HSE06": 5.5}, {"member": "tetragonal (P4₂/nmc), (112)", "note": "A film that we count as having left this phase is 0.29 J/m² lower in r²SCAN+rVV10. Any faces with which it leaves its phase are passed over, so its faces needn't be those that it has at other thicknesses.", "r²SCAN+rVV10": 4.3, "one-shot HSE06": 5.56}], "agreement": {"margin": 0.05, "one-shot HSE06 against r²SCAN+rVV10": {"on_each_member's_sign": {"agree": 11, "disagree": 0}, "on_each_pair's_order": {"agree": 44, "disagree": 5, "too_close_to_tell": 6}, "mean_difference": 1.17, "mean_absolute_difference_as_percent_of_the_mean_size": 26.7, "mean_absolute_difference_in_changes_between_members_as_percent_of_their_mean_size": 18.7}}}, {"quantity": "the crystal's ionisation energy through the film's faces, as their mean, in eV", "methods_and_checks": ["Single points, in VASP unless another code is named, on r²SCAN+rVV10 structures that the learned potential PET-MAD searched, at 0 K with static nuclei. One-shot HSE06 is HSE06's energy and levels on r²SCAN+rVV10's orbitals, without self-consistency. The crystals' ionisation energies in HSE06, one-shot or self-consistent, against 9 from photoemission on oxides and GaN: 7% off on average (our mark is 10%), and 3 are too large in size; the changes between them are 71% off (mark 50%), and 24 of 27 go the right way. This missed our marks. A search with twice the effort, from another seed, found a lower form, by over 0.02 J/m², in 3 of 34 films with an ending or moved ions that keep their phase. The largest gain was 0.09 J/m², or 8% of their mean surface energy. The records give the forms so found, but a film with no such start may have missed as much. With hydrogen on the faces, the levels depend on which of several nearly tied arrangements is lowest. In 33 of our first 94 watered films with several forms, those within 0.1 eV of each other differed by over 0.5 eV in the vacuum's step, and by up to 1.9 eV, or 30% of an ionisation energy. One-shot gaps are wider than self-consistent ones by 10% in TiO2, 32% in CeO2, and within 5% of them in our other compounds that had both."], "members": [{"member": "monoclinic (P2₁/c), (-101)", "r²SCAN+rVV10": 6.6, "one-shot HSE06": 7.33}, {"member": "monoclinic (P2₁/c), (011)", "r²SCAN+rVV10": 6.77, "one-shot HSE06": 7.5}, {"member": "monoclinic (P2₁/c), (101)", "note": "The bare film that its change counts from lies on another cut of the crystal, so that change includes rearranging the film from one cut to the other.", "r²SCAN+rVV10": 7.09, "one-shot HSE06": 7.83}, {"member": "monoclinic (P2₁/c), (110)", "r²SCAN+rVV10": 5.8, "one-shot HSE06": 6.54}, {"member": "non-polar orthorhombic (Pbcn), (011)", "note": "A film that we count as having left this phase is 0.22 J/m² lower in r²SCAN+rVV10. Any faces with which it leaves its phase are passed over, so its faces needn't be those that it has at other thicknesses.", "r²SCAN+rVV10": 7.28, "one-shot HSE06": 8.04}, {"member": "non-polar orthorhombic (Pbcn), (101)", "note": "A film that we count as having left this phase is 0.03 J/m² lower in r²SCAN+rVV10. The bare film that its change counts from is only metastable, 0.20 J/m² over one that has left the phase, in r²SCAN+rVV10.", "r²SCAN+rVV10": 6.97, "one-shot HSE06": 7.72}, {"member": "polar orthorhombic (Pca2₁), (011)", "note": "A film that we count as having left this phase is 0.04 J/m² lower in r²SCAN+rVV10. Its faces have over 11 μC/cm² of uncancelled charge. The bare film that its change counts from is only metastable, 0.35 J/m² over one that has left the phase, in r²SCAN+rVV10."}, {"member": "polar orthorhombic (Pca2₁), (101)", "note": "A film that we count as having left this phase is 0.34 J/m² lower in r²SCAN+rVV10. Its faces have over 11 μC/cm² of uncancelled charge. Any faces with which it leaves its phase are passed over, so its faces needn't be those that it has at other thicknesses. The bare film that its change counts from is only metastable, 0.21 J/m² over one that has left the phase, in r²SCAN+rVV10."}, {"member": "polar orthorhombic (Pca2₁), (110)", "r²SCAN+rVV10": 6.75, "one-shot HSE06": 7.5}, {"member": "tetragonal (P4₂/nmc), (100)", "note": "The bare film that its change counts from is only metastable, 0.30 J/m² over one that has left the phase, in r²SCAN+rVV10.", "r²SCAN+rVV10": 5.6, "one-shot HSE06": 6.31}, {"member": "tetragonal (P4₂/nmc), (112)", "note": "A film that we count as having left this phase is 0.29 J/m² lower in r²SCAN+rVV10. Any faces with which it leaves its phase are passed over, so its faces needn't be those that it has at other thicknesses.", "r²SCAN+rVV10": 6.72, "one-shot HSE06": 7.43}], "agreement": {"margin": 0.05, "one-shot HSE06 against r²SCAN+rVV10": {"on_each_member's_sign": {"agree": 9, "disagree": 0}, "on_each_pair's_order": {"agree": 33, "disagree": 0, "too_close_to_tell": 3}, "mean_difference": 0.736, "mean_absolute_difference_as_percent_of_the_mean_size": 11.1, "mean_absolute_difference_in_changes_between_members_as_percent_of_their_mean_size": 3.3}}}, {"quantity": "the energy of the change from the bare film, against free H2O at 0 K, in eV for each (H2O taken up)", "methods_and_checks": ["Single points, in VASP unless another code is named, on r²SCAN+rVV10 structures that the learned potential PET-MAD searched, at 0 K with static nuclei. One-shot HSE06 is HSE06's energy and levels on r²SCAN+rVV10's orbitals, without self-consistency. r²SCAN+rVV10's adsorption energies of water, with no vibrations, against 10 heats measured on oxides' powders: 39% off on average (our mark is 25%), and 10 are too large in size; the changes between them are 59% off (mark 50%), and 26 of 33 go the right way. This missed our marks. r²SCAN+rVV10's adsorption energies of water and ammonia, with no vibrations, against 6 from thermal desorption off single faces of TiO2 and MgO: 24% off on average (our mark is 25%), and 5 are too large in size; the changes between them are 40% off (mark 50%), and 6 of 6 go the right way. This met our marks. r²SCAN+rVV10's surface energies with water, against 7 measured on powders: 62% off on average (our mark is 25%), and 0 are too large in size; the changes between them are 92% off (mark 50%), and 13 of 17 go the right way. This missed our marks. A search with twice the effort, from another seed, found a lower form, by over 0.02 J/m², in 3 of 34 films with an ending or moved ions that keep their phase. The largest gain was 0.09 J/m², or 8% of their mean surface energy. The records give the forms so found, but a film with no such start may have missed as much."], "members": [{"member": "monoclinic (P2₁/c), (-101)", "r²SCAN+rVV10": -1.637, "r²SCAN": -1.544, "PBEsol": -1.459, "LDA": -1.766, "one-shot HSE06": -1.409}, {"member": "monoclinic (P2₁/c), (011)", "r²SCAN+rVV10": -1.899, "r²SCAN": -1.779, "PBEsol": -1.646, "LDA": -1.971, "one-shot HSE06": -1.642}, {"member": "monoclinic (P2₁/c), (101)", "note": "The bare film that its change counts from lies on another cut of the crystal, so that change includes rearranging the film from one cut to the other.", "r²SCAN+rVV10": -2.008, "r²SCAN": -1.869, "PBEsol": -1.785, "LDA": -2.168, "one-shot HSE06": -1.706}, {"member": "monoclinic (P2₁/c), (110)", "r²SCAN+rVV10": -1.797, "r²SCAN": -1.666, "PBEsol": -1.587, "LDA": -1.911, "one-shot HSE06": -1.511}, {"member": "non-polar orthorhombic (Pbcn), (011)", "note": "A film that we count as having left this phase is 0.22 J/m² lower in r²SCAN+rVV10. Any faces with which it leaves its phase are passed over, so its faces needn't be those that it has at other thicknesses.", "r²SCAN+rVV10": -1.793, "r²SCAN": -1.653, "PBEsol": -1.525, "LDA": -1.866, "one-shot HSE06": -1.467}, {"member": "non-polar orthorhombic (Pbcn), (101)", "note": "A film that we count as having left this phase is 0.03 J/m² lower in r²SCAN+rVV10. The bare film that its change counts from is only metastable, 0.20 J/m² over one that has left the phase, in r²SCAN+rVV10.", "r²SCAN+rVV10": -1.772, "r²SCAN": -1.662, "PBEsol": -1.515, "LDA": -1.826, "one-shot HSE06": -1.551}, {"member": "polar orthorhombic (Pca2₁), (011)", "note": "A film that we count as having left this phase is 0.04 J/m² lower in r²SCAN+rVV10. Its faces have over 11 μC/cm² of uncancelled charge. The bare film that its change counts from is only metastable, 0.35 J/m² over one that has left the phase, in r²SCAN+rVV10.", "r²SCAN+rVV10": -1.775, "r²SCAN": -1.644, "PBEsol": -1.58, "LDA": -1.924, "one-shot HSE06": -1.502}, {"member": "polar orthorhombic (Pca2₁), (101)", "note": "A film that we count as having left this phase is 0.34 J/m² lower in r²SCAN+rVV10. Its faces have over 11 μC/cm² of uncancelled charge. Any faces with which it leaves its phase are passed over, so its faces needn't be those that it has at other thicknesses. The bare film that its change counts from is only metastable, 0.21 J/m² over one that has left the phase, in r²SCAN+rVV10.", "r²SCAN+rVV10": -1.902, "r²SCAN": -1.777, "PBEsol": -1.721, "LDA": -2.065, "one-shot HSE06": -1.637}, {"member": "polar orthorhombic (Pca2₁), (110)", "r²SCAN+rVV10": -2.013, "r²SCAN": -1.885, "PBEsol": -1.742, "LDA": -2.072, "one-shot HSE06": -1.741}, {"member": "tetragonal (P4₂/nmc), (100)", "note": "The bare film that its change counts from is only metastable, 0.30 J/m² over one that has left the phase, in r²SCAN+rVV10.", "r²SCAN+rVV10": -1.889, "r²SCAN": -1.753, "PBEsol": -1.695, "LDA": -2.1, "one-shot HSE06": -1.636}], "agreement": {"margin": 0.03, "all methods": {"on_each_member's_sign": {"agree": 10, "disagree": 0}, "on_each_pair's_order": {"agree": 33, "disagree": 4, "too_close_to_tell": 8}}, "r²SCAN against r²SCAN+rVV10": {"on_each_member's_sign": {"agree": 10, "disagree": 0}, "on_each_pair's_order": {"agree": 35, "disagree": 0, "too_close_to_tell": 10}, "mean_difference": 0.125, "mean_absolute_difference_as_percent_of_the_mean_size": 6.8, "mean_absolute_difference_in_changes_between_members_as_percent_of_their_mean_size": 12.0}, "PBEsol against r²SCAN+rVV10": {"on_each_member's_sign": {"agree": 10, "disagree": 0}, "on_each_pair's_order": {"agree": 34, "disagree": 0, "too_close_to_tell": 11}, "mean_difference": 0.223, "mean_absolute_difference_as_percent_of_the_mean_size": 12.1, "mean_absolute_difference_in_changes_between_members_as_percent_of_their_mean_size": 32.0}, "LDA against r²SCAN+rVV10": {"on_each_member's_sign": {"agree": 10, "disagree": 0}, "on_each_pair's_order": {"agree": 33, "disagree": 0, "too_close_to_tell": 12}, "mean_difference": -0.118, "mean_absolute_difference_as_percent_of_the_mean_size": 6.4, "mean_absolute_difference_in_changes_between_members_as_percent_of_their_mean_size": 46.4}, "one-shot HSE06 against r²SCAN+rVV10": {"on_each_member's_sign": {"agree": 10, "disagree": 0}, "on_each_pair's_order": {"agree": 35, "disagree": 0, "too_close_to_tell": 10}, "mean_difference": 0.268, "mean_absolute_difference_as_percent_of_the_mean_size": 14.5, "mean_absolute_difference_in_changes_between_members_as_percent_of_their_mean_size": 27.7}}}, {"quantity": "the mean surface stress, in N/m", "methods_and_checks": ["Single points, in VASP unless another code is named, on r²SCAN+rVV10 structures that the learned potential PET-MAD searched, at 0 K with static nuclei. One-shot HSE06 is HSE06's energy and levels on r²SCAN+rVV10's orbitals, without self-consistency. It hasn't been checked against measurements. A search with twice the effort, from another seed, found a lower form, by over 0.02 J/m², in 3 of 34 films with an ending or moved ions that keep their phase. The largest gain was 0.09 J/m², or 8% of their mean surface energy. The records give the forms so found, but a film with no such start may have missed as much."], "members": [{"member": "monoclinic (P2₁/c), (-101)", "r²SCAN+rVV10": 0.89}, {"member": "monoclinic (P2₁/c), (011)", "r²SCAN+rVV10": -0.69}, {"member": "monoclinic (P2₁/c), (101)", "note": "The bare film that its change counts from lies on another cut of the crystal, so that change includes rearranging the film from one cut to the other.", "r²SCAN+rVV10": 0.08}, {"member": "monoclinic (P2₁/c), (110)", "r²SCAN+rVV10": 0.17}, {"member": "non-polar orthorhombic (Pbcn), (011)", "note": "A film that we count as having left this phase is 0.22 J/m² lower in r²SCAN+rVV10. Any faces with which it leaves its phase are passed over, so its faces needn't be those that it has at other thicknesses.", "r²SCAN+rVV10": 0.22}, {"member": "non-polar orthorhombic (Pbcn), (101)", "note": "A film that we count as having left this phase is 0.03 J/m² lower in r²SCAN+rVV10. The bare film that its change counts from is only metastable, 0.20 J/m² over one that has left the phase, in r²SCAN+rVV10.", "r²SCAN+rVV10": 2.02}, {"member": "polar orthorhombic (Pca2₁), (011)", "note": "A film that we count as having left this phase is 0.04 J/m² lower in r²SCAN+rVV10. Its faces have over 11 μC/cm² of uncancelled charge. The bare film that its change counts from is only metastable, 0.35 J/m² over one that has left the phase, in r²SCAN+rVV10."}, {"member": "polar orthorhombic (Pca2₁), (101)", "note": "A film that we count as having left this phase is 0.34 J/m² lower in r²SCAN+rVV10. Its faces have over 11 μC/cm² of uncancelled charge. Any faces with which it leaves its phase are passed over, so its faces needn't be those that it has at other thicknesses. The bare film that its change counts from is only metastable, 0.21 J/m² over one that has left the phase, in r²SCAN+rVV10."}, {"member": "polar orthorhombic (Pca2₁), (110)", "r²SCAN+rVV10": -1.0}, {"member": "tetragonal (P4₂/nmc), (100)", "note": "The bare film that its change counts from is only metastable, 0.30 J/m² over one that has left the phase, in r²SCAN+rVV10.", "r²SCAN+rVV10": 0.64}, {"member": "tetragonal (P4₂/nmc), (112)", "note": "A film that we count as having left this phase is 0.29 J/m² lower in r²SCAN+rVV10. Any faces with which it leaves its phase are passed over, so its faces needn't be those that it has at other thicknesses.", "r²SCAN+rVV10": 1.18}]}, {"quantity": "the vacuum's level beside the polarisation's negative face, over that beside its positive one, in eV", "methods_and_checks": ["Single points, in VASP unless another code is named, on r²SCAN+rVV10 structures that the learned potential PET-MAD searched, at 0 K with static nuclei. One-shot HSE06 is HSE06's energy and levels on r²SCAN+rVV10's orbitals, without self-consistency. It hasn't been checked against measurements. A search with twice the effort, from another seed, found a lower form, by over 0.02 J/m², in 3 of 34 films with an ending or moved ions that keep their phase. The largest gain was 0.09 J/m², or 8% of their mean surface energy. The records give the forms so found, but a film with no such start may have missed as much. With hydrogen on the faces, the levels depend on which of several nearly tied arrangements is lowest. In 33 of our first 94 watered films with several forms, those within 0.1 eV of each other differed by over 0.5 eV in the vacuum's step, and by up to 1.9 eV, or 30% of an ionisation energy."], "members": [{"member": "polar orthorhombic (Pca2₁), (011)", "note": "A film that we count as having left this phase is 0.04 J/m² lower in r²SCAN+rVV10. Its faces have over 11 μC/cm² of uncancelled charge. The bare film that its change counts from is only metastable, 0.35 J/m² over one that has left the phase, in r²SCAN+rVV10.", "r²SCAN+rVV10": 2.14, "r²SCAN": 2.14, "PBEsol": 1.96, "LDA": 1.98}, {"member": "polar orthorhombic (Pca2₁), (101)", "note": "A film that we count as having left this phase is 0.34 J/m² lower in r²SCAN+rVV10. Its faces have over 11 μC/cm² of uncancelled charge. Any faces with which it leaves its phase are passed over, so its faces needn't be those that it has at other thicknesses. The bare film that its change counts from is only metastable, 0.21 J/m² over one that has left the phase, in r²SCAN+rVV10.", "r²SCAN+rVV10": 2.2, "r²SCAN": 2.2, "PBEsol": 2.02, "LDA": 2.04}], "agreement": {"margin": 0.05, "all methods": {"on_each_member's_sign": {"agree": 2, "disagree": 0}, "on_each_pair's_order": {"agree": 1, "disagree": 0}}, "r²SCAN against r²SCAN+rVV10": {"on_each_member's_sign": {"agree": 2, "disagree": 0}, "on_each_pair's_order": {"agree": 1, "disagree": 0}, "mean_difference": 0.0, "mean_absolute_difference_as_percent_of_the_mean_size": 0.0, "mean_absolute_difference_in_changes_between_members_as_percent_of_their_mean_size": 0.0}, "PBEsol against r²SCAN+rVV10": {"on_each_member's_sign": {"agree": 2, "disagree": 0}, "on_each_pair's_order": {"agree": 1, "disagree": 0}, "mean_difference": -0.18, "mean_absolute_difference_as_percent_of_the_mean_size": 8.3, "mean_absolute_difference_in_changes_between_members_as_percent_of_their_mean_size": 0.0}, "LDA against r²SCAN+rVV10": {"on_each_member's_sign": {"agree": 2, "disagree": 0}, "on_each_pair's_order": {"agree": 1, "disagree": 0}, "mean_difference": -0.16, "mean_absolute_difference_as_percent_of_the_mean_size": 7.4, "mean_absolute_difference_in_changes_between_members_as_percent_of_their_mean_size": 0.0}}}, {"quantity": "the polar shift in the film's middle, as a percentage of the crystal's", "methods_and_checks": ["Single points, in VASP unless another code is named, on r²SCAN+rVV10 structures that the learned potential PET-MAD searched, at 0 K with static nuclei. One-shot HSE06 is HSE06's energy and levels on r²SCAN+rVV10's orbitals, without self-consistency. It hasn't been checked against measurements. A search with twice the effort, from another seed, found a lower form, by over 0.02 J/m², in 3 of 34 films with an ending or moved ions that keep their phase. The largest gain was 0.09 J/m², or 8% of their mean surface energy. The records give the forms so found, but a film with no such start may have missed as much. With hydrogen on the faces, the levels depend on which of several nearly tied arrangements is lowest. In 33 of our first 94 watered films with several forms, those within 0.1 eV of each other differed by over 0.5 eV in the vacuum's step, and by up to 1.9 eV, or 30% of an ionisation energy."], "members": [{"member": "polar orthorhombic (Pca2₁), (011)", "note": "A film that we count as having left this phase is 0.04 J/m² lower in r²SCAN+rVV10. Its faces have over 11 μC/cm² of uncancelled charge. The bare film that its change counts from is only metastable, 0.35 J/m² over one that has left the phase, in r²SCAN+rVV10.", "r²SCAN+rVV10": 62.0}, {"member": "polar orthorhombic (Pca2₁), (101)", "note": "A film that we count as having left this phase is 0.34 J/m² lower in r²SCAN+rVV10. Its faces have over 11 μC/cm² of uncancelled charge. Any faces with which it leaves its phase are passed over, so its faces needn't be those that it has at other thicknesses. The bare film that its change counts from is only metastable, 0.21 J/m² over one that has left the phase, in r²SCAN+rVV10.", "r²SCAN+rVV10": 51.0}, {"member": "polar orthorhombic (Pca2₁), (110)", "r²SCAN+rVV10": 95.0}]}]}